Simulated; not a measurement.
{"property": "capture of carriers at a defect's level", "host": "rutile TiO₂", "formula": "TiO2", "space_group": "P4_2/mnm", "defect": "Au on a site of Ti", "symbol": "Au_Ti", "level": "(0/-1)", "method": "Every value is calculated by DFT, and not measured, in our plane-wave PAW DFT code. Each is under its method's name: the screened hybrid HSE06; DD-r²SCAN, which is r²SCAN with a share of 1/ε∞ = 0.143 of unscreened exact exchange; the middle-range hybrid HISS; or plain r²SCAN, whose gap is too narrow. The cell has 144 sites, on r²SCAN's lattice, with one mean-value k-point and smooth cutoffs centred on 510 eV (HSE06 and HISS) and 540 eV (DD-r²SCAN and r²SCAN). Each charge's start came from a search of many sites, shapes and spins in r²SCAN and HSE06. HSE06 relaxed those starts. To find two states that a downhill path joins, one charge's structure is then given the other charge and relaxed. Each method relaxed both states at those spins, and followed each along the line through the minima, with closed shells kept unpolarised. Lower electronic states were searched for at both minima's structures, and not at the other points. The points take a looser SCF tolerance than the default, which moved a test's energy by under 0.2 meV. Where the carrier leaves its orbital on the defect, the difference of the two curves is extended as a straight line. Levels have Kumagai and Oba's correction (Phys. Rev. B 89, 195205), and count from that method's own band edges. The ions beyond the cell are added, as a second vibration that a point charge displaces, to the relaxation energies, Huang–Rhys factors, light, barriers and cross-sections. Cross-sections follow Alkauskas, Yan and Van de Walle (Phys. Rev. B 90, 075202), on each method's anharmonic curves. All take HSE06's electron–phonon coupling with the bands within 26 meV of the edge, uncorrected for the cell's charge, and a point charge's Sommerfeld factor at HSE06's harmonic mean mass. That analysis is by our own code. There is no spin–orbit coupling, dispersion term, vibrational entropy or narrowing of the gap by vibrations.", "lab_check": {"result": "This kind missed most of the marks that were set before it was compared with measurements. Only its levels passed. The figures are HSE06's, mostly for Si, Ge and GaN, and no gate oxide or silicon nitride was checked.", "levels": "Passed in HSE06 and DD-r²SCAN, and missed in the other two. 55 of 57 were found, and missed by 0.13 eV on average (10% of the gap), and by up to 0.67. DD-r²SCAN's missed by 0.13, HISS's by 0.18 and r²SCAN's by 0.28. Differences within a host missed by 0.14 eV, which is 90% of their mean size, though those over 0.2 eV had the right sign in 93% of pairs. The only three in oxides (Ga₂O₃ and ZnO) were all about 0.4 eV too shallow (34 to 71% of their depth). HSE06's gaps of GaN and AlN are 8% too narrow, and the other hybrids' 5 to 16% too wide. Oxides' gaps may be further off.", "relaxation_energies": "Missed. 20 were too large by 0.17 eV on average (53% of the measured mean), as an offset and not a factor, and the other hybrids' were larger still. In GaN about 0.07 eV of that comes from how the measured ones are defined. Changes within a host were good to 28%, and those over 0.1 eV had the right sign in 96% of pairs. Ten phonon energies were 37% too low, largely as they leave out the ions beyond the cell.", "light": "Missed. All 16 energies were too low, by 0.45 eV on average (17%; DD-r²SCAN's missed by 12% and HISS's by 11%) and by up to 1.3 in ZnO, though changes over 0.2 eV within a host all had the right sign. Ten widths in GaN were within 11% on average, but their order was unreliable.", "cross_sections": "Missed badly. 30 of 44 got a value. The 16 that release under three times their relaxation energy were off by a median factor of 10, and by up to 10⁵. The other 14 were off by a median factor of about 6,000, and by up to 10¹⁰ or more, nearly all too low, as were all 7 at attractive centres.", "barriers": "Missed. The cross-sections' own had a value for only 11, which missed by 0.02 eV on average, or as much as their size. Of the 16 classical barriers on the curves, 8 were under 0.1 eV, and the rest were 0.12 to 2.3 eV. So a high barrier or a small cross-section here doesn't show that the real capture is slow."}, "known_error": "A random sample, of 69 levels of 25 defects, was repeated in HSE06 in a cell about twice as large, at one k-point. In gaps over 2 eV the levels moved by 0.3% of the gap on average, the relaxation energies by 1.5% of their mean and the barriers by 5% of theirs. In narrower gaps those were 1.3%, 7% and 27%, the last mostly in a few cases. Cross-sections typically moved under twofold, but at worst by over 10⁵ (in Ge). By the later, fuller set of those repeats, about one in nine distances between the minima, and one in seven Huang–Rhys factors, moved by 10% or more. Searching 26 crossings in all coordinates changed their barriers by about 20% of their mean, and lowered 5 by over 0.1 eV. In a small cell, VASP's HSE06 repeated 172 sums of the two relaxation energies to 0.3% of their mean in the wider gaps, and to 0.5% in the narrower. In one more it ended in another electronic state, and was 55% higher. A barrier that rests on an extended curve is rough. Searching 47 defects again, with three times the random moves, found a state that was over 0.1 eV lower at 5 of their 154 stable charges (3%), all in oxides.", "definitions": "Q is the mass-weighted distance along the straight line from the higher charge's minimum (x = 0) to the lower's (x = 1). A charge's relaxation energy is its energy at the other's structure above its own minimum. Its phonon energy is from the cell's curvature along Q about that minimum, and its Huang–Rhys factor counts the phonons in its relaxation. A barrier on the curves is the least classical energy at which the two states meet, with the carrier at its band's edge. Tunnelling or a crossing off the line can make a real activation energy far lower, and a repulsive centre's field adds to it. Marcus's is (released − λ)²/4λ, for the mean relaxation energy λ, where the two are within twofold. A capture is inverted if it releases more than the final charge's relaxation energy. Light's energies are vertical ones, between the level and that band's edge. They're given where they lie in the gap and both charges keep the carrier on the defect, and don't show that it glows. A width is at half height, for a Gaussian. It takes one vibration along the line for all those in the cell, and so is narrower than they would give wherever soft and stiff ones both take part. A cross-section is for direct capture by many phonons alone, into one final structure, and is the coefficient over √(3kT/m), with the density-of-states mass. It leaves out capture through excited or hydrogen-like states, other vibrations, Auger capture and light, so a real one can be far larger. The carrier is taken to be in its band, though many oxides trap holes by themselves. A host's atom between the sites, with an empty site beside it, has sometimes just swung aside by about 1 Å, with its bonds whole. A small v is a vacancy.", "notes_with_values_in_HSE06_unless_they_name_another_method": ["This host has a very soft polar vibration, so its values depend more than most on the cell and the lattice.", "In this host HSE06 traps a hole with no defect, about 0.23 eV from its band's edge, and an electron about 0.21 eV from its own. So a defect binds one only by as much as its level is deeper than that.", "Some of these results are doubtful; see the notes after them."], "band_gap_eV": {"HSE06": 3.42, "DD-r²SCAN": 3.47, "HISS": 4.16, "r²SCAN": 2.22}, "level_above_valence_band_eV": {"HSE06": 1.66, "DD-r²SCAN": 1.76, "HISS": 2.12, "r²SCAN": 1.1}, "distance_between_the_minima_u½Å": {"HSE06": 1.63, "DD-r²SCAN": 1.45, "HISS": 1.38, "r²SCAN": 1.06}, "longest_move_of_an_atom_Å": {"HSE06": 0.14, "DD-r²SCAN": 0.13, "HISS": 0.15, "r²SCAN": 0.11}, "part_of_each_relaxation_energy_from_ions_beyond_the_cell_eV": 0.26, "states": [{"charge": 0, "net_spin_μB": 1, "structure_in_HSE06": "One Au lies on a 6-fold site of Ti, with 6 O at 2.00 to 2.11 Å.", "relaxation_energy_eV": {"HSE06": 0.89, "DD-r²SCAN": 0.85, "HISS": 1.01, "r²SCAN": 0.72}, "phonon_energy_meV": {"HSE06": 45, "DD-r²SCAN": 49, "HISS": 58, "r²SCAN": 58}, "Huang_Rhys_factor": {"HSE06": 17.0, "DD-r²SCAN": 15.0, "HISS": 16.0, "r²SCAN": 11.0}}, {"charge": -1, "net_spin_μB": 0, "structure_in_HSE06": "One Au lies on a 6-fold site of Ti, with 6 O at 2.01 to 2.25 Å.", "relaxation_energy_eV": {"HSE06": 0.86, "DD-r²SCAN": 0.81, "HISS": 0.99, "r²SCAN": 0.66}, "phonon_energy_meV": {"HSE06": 45, "DD-r²SCAN": 48, "HISS": 58, "r²SCAN": 57}, "Huang_Rhys_factor": {"HSE06": 16.0, "DD-r²SCAN": 14.0, "HISS": 15.0, "r²SCAN": 9.7}}], "electron_capture": {"reaction": "Au_Ti(0) + e⁻ → Au_Ti(-1)", "centre": "neutral", "energy_released_eV": {"HSE06": 1.76, "DD-r²SCAN": 1.72, "HISS": 2.03, "r²SCAN": 1.12}, "Marcus's_barrier_eV": {"HSE06": 0.22, "DD-r²SCAN": 0.24, "HISS": 0.26, "r²SCAN": 0.07}, "emitted_light_eV": {"HSE06": 0.9, "DD-r²SCAN": 0.91, "HISS": 1.04, "r²SCAN": 0.46}, "its_width_at_0_K_eV": {"HSE06": 0.52, "DD-r²SCAN": 0.51, "HISS": 0.59}, "absorbed_light_that_frees_the_carrier_eV": {"HSE06": 2.66, "DD-r²SCAN": 2.57, "HISS": 3.04, "r²SCAN": 1.84}, "direct_multiphonon_cross_section_at_300_K_cm²": {"HSE06": 2.3e-18, "DD-r²SCAN": 1.4e-18, "HISS": 9.8e-19, "r²SCAN": 3.8e-17}, "its_range_among_the_hybrids_in_decades": 0.4, "in_HSE06": {"coupling_eV_per_u½Å": 0.0092, "coupling_taken_at": "Au_Ti(-1)", "Sommerfeld_factor_at_300_K": 1.0, "coefficient_at_300_K_cm³_per_s": 2.9e-11, "cross_section_cm²": {"150 K": 1.7e-18, "450 K": 4.1e-18}, "its_activation_energy_near_300_K_eV": 0.03}}, "hole_capture": {"reaction": "Au_Ti(-1) + h⁺ → Au_Ti(0)", "centre": "attractive", "energy_released_eV": {"HSE06": 1.66, "DD-r²SCAN": 1.76, "HISS": 2.12, "r²SCAN": 1.1}, "barrier_rests_on_an_extended_curve_in": "DD-r²SCAN", "barrier_on_the_curves_eV": {"r²SCAN": 0.05}, "Marcus's_barrier_eV": {"HSE06": 0.17, "DD-r²SCAN": 0.26, "HISS": 0.31, "r²SCAN": 0.06}, "emitted_light_eV": {"HSE06": 0.76, "DD-r²SCAN": 0.9, "HISS": 1.11, "r²SCAN": 0.38}, "its_width_at_0_K_eV": {"HSE06": 0.54, "DD-r²SCAN": 0.55, "HISS": 0.61}, "absorbed_light_that_frees_the_carrier_eV": {"HSE06": 2.52, "DD-r²SCAN": 2.56, "HISS": 3.12, "r²SCAN": 1.75}, "doubts_on_the_cross_section": "The coupling along the line is very weak, as it is where symmetry forbids it, so other vibrations, or a band just past the edge, may carry the capture. With the coupling at Au_Ti(-1) instead, HSE06 gives 9.6e-23 cm². An attractive centre often captures much faster through its hydrogen-like states.", "direct_multiphonon_cross_section_at_300_K_cm²": {"HSE06": 3e-21, "DD-r²SCAN": 6.7e-22, "HISS": 1.5e-22, "r²SCAN": 1.7e-20}, "its_range_among_the_hybrids_in_decades": 1.3, "in_HSE06": {"coupling_eV_per_u½Å": 0.0001, "coupling_taken_at": "Au_Ti(0)", "Sommerfeld_factor_at_300_K": 1.3, "coefficient_at_300_K_cm³_per_s": 2.1e-14, "cross_section_cm²": {"150 K": 2.7e-21, "450 K": 4.1e-21}, "its_activation_energy_near_300_K_eV": 0.02}}, "agreement_between_methods": {"the_level_lies": {"in the gap's lower half": "HSE06 and r²SCAN", "in the gap's upper half": "DD-r²SCAN and HISS"}, "the_lower_barrier_on_the_curves_is": {"the hole's": "HSE06, DD-r²SCAN and r²SCAN", "neither, within 0.05 eV or both too high": "HISS"}, "the_electron's_capture_is": {"inverted": "HSE06, DD-r²SCAN, HISS and r²SCAN"}, "the_hole's_capture_is": {"inverted": "HSE06, DD-r²SCAN, HISS and r²SCAN"}, "range_of_λ_among_the_hybrids_as_percent_of_its_mean": 19}, "atoms_in_HSE06": {"orbital_that_takes_the_carrier": "By Löwdin's projections at x = 0.5 and one k-point, which can make like atoms differ, it has 39% on Au1 (mostly d), 12% on O6 (mostly p) and 11% on O5 (mostly p), and 3% on the half of the atoms that is furthest from the defect.", "bonds_and_near_distances_that_change_most_Å_from_0_to_-1": ["O6–Au1 2.113 → 2.251", "O5–Au1 2.112 → 2.247", "Ti3–O5 1.897 → 1.805", "O6–Ti4 1.897 → 1.807", "Ti2–O6 1.881 → 1.805", "O5–Ti1 1.880 → 1.806"], "columns": "atom | place at x = 0, in Å from the defect's middle | move to x = 1, in Å | moments at x = 0 and 1, in μB | Bader charges likewise", "nearest_atoms": ["Au1 | 0.00 0.00 0.00 | 0.00 0.00 0.00 | 0.44 0.00 | 1.65 1.40", "O1 | -0.91 0.90 -1.54 | 0.00 0.01 -0.01 | 0.02 0.00 | -1.08 -1.09", "O2 | -0.90 0.91 1.54 | -0.01 0.00 0.01 | 0.02 0.00 | -1.08 -1.09", "O3 | 0.90 -0.91 -1.54 | 0.01 -0.01 -0.01 | 0.02 0.00 | -1.08 -1.09", "O4 | 0.91 -0.91 1.54 | 0.01 -0.01 0.01 | 0.02 0.00 | -1.08 -1.09", "O5 | -1.49 -1.49 0.00 | -0.10 -0.10 0.00 | 0.14 0.00 | -1.10 -1.10", "O6 | 1.49 1.49 0.00 | 0.10 0.10 0.00 | 0.14 0.00 | -1.10 -1.09", "Ti1 | -2.26 -2.32 -1.50 | -0.05 -0.03 0.03 | 0.03 0.00 | 2.45 2.43", "Ti2 | 2.29 2.29 1.50 | 0.05 0.03 -0.04 | 0.03 0.00 | 2.45 2.43", "Ti3 | -2.34 -2.36 1.47 | 0.00 0.01 -0.01 | 0.02 0.00 | 2.45 2.43", "Ti4 | 2.37 2.33 -1.46 | -0.01 0.00 0.01 | 0.02 0.00 | 2.45 2.43"]}, "curves_in_HSE06": {"columns": "x | Q in u½Å | the cell's energy in eV above its own minimum, of Au_Ti(0) | of Au_Ti(-1). Brackets mark a point that the curve leaves out, as one charge's electrons are changing their state there or before it, and a dash one that wasn't obtained.", "points": ["-2.02 | -3.29 | (2.353) | –", "-1.47 | -2.40 | 1.394 | (3.166)", "-0.96 | -1.57 | 0.601 | 2.152", "-0.47 | -0.76 | 0.141 | 1.262", "0.00 | 0.00 | 0.000 | 0.606", "0.25 | 0.41 | 0.040 | 0.347", "0.50 | 0.82 | 0.160 | 0.156", "0.75 | 1.22 | 0.359 | 0.040", "1.00 | 1.63 | 0.637 | 0.000", "1.47 | 2.40 | 1.380 | 0.146", "1.95 | 3.18 | (2.267) | 0.609", "2.43 | 3.97 | – | 1.409", "2.92 | 4.77 | – | 2.609"]}, "host_crystal": {"primitive_cell_Å": ["0.0000 0.0000 2.9532", "4.5962 0.0000 0.0000", "0.0000 4.5962 0.0000"], "supercell_matrix": [[3, 0, 2], [-3, 2, 0], [-3, 0, 2]], "nearest_image_Å": 12.8, "means_over_directions_in_r²SCAN": {"optical_permittivity": 7.0, "static_permittivity": 562.0, "mean_longitudinal_optical_phonon_meV": 95}, "masses_of_one_band_and_valley_in_HSE06": {"electron": {"density_of_states": 0.89, "harmonic_mean": 0.84}, "hole": {"density_of_states": 2.6, "harmonic_mean": 2.6}}}, "notes_on_the_results": {"notes_with_values_in_HSE06_unless_they_name_another_method": ["This Au_Ti(0) lies 0.04 eV above the lowest that was found at that charge. The level between the two charges' lowest states is at 1.43 eV from the valence band's edge.", "Au_Ti(0) is never the lowest charge (a negative U), by at least 0.16 eV: +1 and -1 are equal at 1.60 eV from the valence band's edge.", "This Au_Ti(-1) lies 0.26 eV above the lowest that was found at that charge, and so is metastable. The level between the two charges' lowest states is at 1.43 eV from the valence band's edge."]}, "run_times": ["HSE06 relaxation and search for lower electronic states in our DFT code, 4 runs (144 atoms): 32 to 44 s each on one H100.", "HSE06 in our DFT code: both charges' relaxations, the points of both curves, and the searches for lower electronic states (144 atoms): 174 s on one H100.", "HSE06 relaxation of the perfect supercell, and band edges in the primitive cell, in our DFT code (144 atoms): 18 s on one H200.", "HSE06 electron–phonon couplings with the band edges in our DFT code (144 atoms): 117 s on one H100.", "DD-r²SCAN in our DFT code: both charges' relaxations, the points of both curves, and the searches for lower electronic states (144 atoms): 207 s on one H100.", "DD-r²SCAN relaxation of the perfect supercell, and band edges in the primitive cell, in our DFT code (144 atoms): 30 s on one H200.", "HISS in our DFT code: both charges' relaxations, the points of both curves, and the searches for lower electronic states (144 atoms): 236 s on one H100.", "HISS relaxation of the perfect supercell, and band edges in the primitive cell, in our DFT code (144 atoms): 29 s on one H100.", "r²SCAN in our DFT code: both charges' relaxations, the points of both curves, and the searches for lower electronic states (144 atoms): 1,341 s on 32 vCPUs (AMD EPYC 9755).", "r²SCAN relaxation of the perfect supercell, and band edges in the primitive cell, in our DFT code (144 atoms): 14 s on 32 vCPUs (AMD EPYC)."]}